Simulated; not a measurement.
{"subject": "A step of wet etching: the Ge–Ge bond of Ge(OGeH₃)₂(GeH₃)–GeH₃, attacked in water by F⁻, with 3 further water molecules", "context": "The cluster is a free molecule that stands for one site of germanium under its native oxide, with no lattice to hold it. The etchant is met in ammonium fluoride and buffered HF. Clusters and etchants are crossed systematically, so this needn't be a workable etch, and one step's rate isn't a film's etch rate.", "cluster_smiles": "[GeH3][O][Ge:1]([GeH3])([O][GeH3])[GeH3:2]", "etchant_smiles": "[F-:3]", "numbered_atoms": "1 is the centre, 2 leaves it, and 3 or an atom like it attacks. Protons on N, O, S and halogens are free to move, so the names are of the starting forms.", "total_charge": -1, "method": {"search": "A learned potential (OrbMol-v2), with a correction for the solvent that we fitted to DFT, searched at random for the complexes, intermediates and saddles, with protons passing directly or by way of the other molecules. It kept only paths on which the named etchant breaks the named bond, though a water may bind the centre too, and which leave the cluster's other bonds whole. So an attack by another of the molecules, on another bond or on a capping group may be faster. Most of that search ran on a quicker network that we taught to copy the potential, which then refined the lowest. All structures are closed shells, so no path by way of radicals, or of the solid's own electrons and holes, was searched.", "structures_and_vibrations": "B3LYP-D4 in PySCF, in a C-PCM continuum of water with SMD's radii (but at least 2 Å for metals), then converged the lowest candidates, followed each saddle downhill to both its ends by relaxations in short steps, and gave the vibrations, by differences of its forces. Its basis is def2-SVP on H to F, and def2-TZVP on heavier atoms without the main groups' f functions, with diffuse functions on N, chalcogens and halogens. Every structure, vibration and energy here is from DFT or beyond. ", "energies": "Final energies are single points by PySCF, in the def2-TZVPD basis with density fitting, in SMD's continuum of water at 25 °C, with SMD18's radii for Br and I and at least 2 Å for each metal. Elements past Kr have def2's scalar-relativistic core potentials, and there is no other relativity, no spin–orbit coupling and no counterpoise correction. The second continuum is C-PCM, with 1.2 times the van der Waals radii (1.32 Å for H, and at least 2.4 Å for metals) and no surface tensions. The values in a vacuum are on the same structures. There most ions with two or more negative charges don't bind their last electrons, which only the basis holds in.", "charges_and_bond_orders": "Charges, Wiberg's bond orders (both in intrinsic atomic orbitals) and frontier levels are ωB97M-V's in SMD. Atoms are numbered by their lines in that point's own structure, and angles are in degrees.", "free_energies": "A free energy adds to each method's energy the zero-point and thermal terms of a rigid rotor and harmonic oscillator, with Grimme's free-rotor entropy for soft modes, at 1 mol/L. Each state is the lowest arrangement that was found for it, with no symmetry number or entropy of conformers, so values are for one bond. Changes of conformer and of hydrogen bonds, the moves of protons away from an intermediate's centre or within the reactants' and products' complexes, and a metal's uptake of water are all taken to be fast.", "barriers_and_rates": "The barrier is the largest rise in free energy along the path, from the separate reactants, their complex, or any intermediate that is reached before that rise's top. B3LYP-D4, with estimated thermal terms, judges which minima off the path are so reached. But where such a minimum seemed deep enough to raise the barrier, and its way in lay within about 30 kJ/mol of that top, ωB97M-V at 25 °C settles it for all methods. Every method's barrier is along the path that is lowest by ωB97M-V, which needn't be its own lowest. Rates are Eyring's, with no tunnelling or recrossing. The continuum is that of pure water at 25 °C at every temperature, which is a rough stand-in for a hot or concentrated bath, and its own entropy is counted in the energy. Bringing molecules together costs a gas's entropy here, so a barrier from the separate reactants probably grows too fast with temperature, by roughly 15 kJ/mol in 100 K, and these rates give no reliable activation energy."}, "known_errors": "These calculations missed their check against measurements, in every method. On 31 measured rates of molecules in water, ωB97M-V's barriers are 13 kJ/mol (17%) off on average, which is over a hundredfold in rate. It orders 49 of 53 clearly different pairs of molecules' rates rightly, but its differences are about as far off as the measured ones are large. Against 19 etch rates of Si, Ge and their compounds, each taken as one site's barrier, it's 27 kJ/mol (30%) off, and orders only 16 of 21 clear pairs rightly, so it doesn't predict selectivities. Its 22 activation energies are 30 kJ/mol (51%) too low on average. No molecule tested an oxidation, fluoride's attack on Si, or any bond of Si or Ge but Si–O, and nothing tested HfO₂, ZrO₂, a low-k film or any III–V compound but AlN. For bonds of Ge, ωB97M-V rightly makes SiGe slower than Si in TMAH, but with a barrier 40 kJ/mol (46%) too high. That of Ge in H₂O₂ is 57 (83%) too high, which wrongly makes it slower than Si there, though it really etches far faster. In our own tests, three new searches in place of the one, with an earlier and less thorough way of following them up, moved 102 barriers by 4 kJ/mol (6%) on average, 13 of them by over 10, and by at most 26. Converging and vibrating the structures again in a triple-zeta basis on every atom moved 21 smaller cases' barriers by 1.2 kJ/mol (1.4%) on average, and by at most 4. The forces leave out the grid's response. Adding it, on a finer grid, moved 34 structures' free energies by 0.3 kJ/mol on average (0.4% of a typical barrier), and by at most 3.", "separate_reactants": {"about": "The zero of every level is the cluster alone at 1 mol/L, and the etchant together with its waters at 1 mol/L, each in the continuum.", "cluster": {"centre": "Ge3", "centre's_charge": 0.91, "centre's_neighbours": [{"atoms": "Ge3–Ge5", "group": "GeH₃, which leaves", "length_ang": 2.447, "bond_order": 0.93, "charge": 0.26}, {"atoms": "Ge3–O2", "group": "O(Ge)", "length_ang": 1.816, "bond_order": 0.75, "charge": -0.95, "hydrogen_bonds_accepted": 0, "angle_from_the_leaving_atom": 105}, {"atoms": "Ge3–Ge4", "group": "GeH₃", "length_ang": 2.448, "bond_order": 0.92, "charge": 0.26, "angle_from_the_leaving_atom": 121}, {"atoms": "Ge3–O6", "group": "O(Ge)", "length_ang": 1.815, "bond_order": 0.75, "charge": -0.94, "hydrogen_bonds_accepted": 0, "angle_from_the_leaving_atom": 111}], "highest_filled_eV": -8.86, "lowest_empty_eV": 0.987}, "etchant_with_its_waters": {"molecules": "F⁻ + 3 H₂O", "highest_filled_eV": -11.043, "imaginary_modes_counted_as_real_per_cm": ["44i"]}}, "mechanism": "direct: no adduct of the new group was found to lie on the path", "lowest_path_found": [{"point": "the reactants' complex", "molecules": "Ge₅H₁₂O₂ + F⁻ + 3 H₂O", "free_energy_at_25_C_kJ_per_mol": {"ωB97M-V": 35.3, "PBE0-D3(BJ)": 36.0, "r²SCAN-D4": 31.2, "LC-ωPBE-D3(BJ)": 39.1, "ωB97M-V in C-PCM": 42.8}, "energy_without_thermal_terms_by_ωB97M-V_kJ_per_mol": -45.3, "centre": "Ge3", "centre's_charge": 0.9, "centre's_neighbours": [{"atoms": "Ge3–Ge7", "group": "GeH₃, which leaves", "length_ang": 2.457, "bond_order": 0.92, "charge": 0.24}, {"atoms": "Ge3–O2", "group": "O(Ge)", "length_ang": 1.829, "bond_order": 0.71, "charge": -0.9, "hydrogen_bonds_accepted": 2, "angle_from_the_leaving_atom": 111}, {"atoms": "Ge3–Ge4", "group": "GeH₃", "length_ang": 2.445, "bond_order": 0.93, "charge": 0.27, "angle_from_the_leaving_atom": 118}, {"atoms": "Ge3–O5", "group": "O(Ge)", "length_ang": 1.813, "bond_order": 0.76, "charge": -0.91, "hydrogen_bonds_accepted": 1, "angle_from_the_leaving_atom": 110}]}, {"point": "held point 1", "what": "No lower saddle was found for this part, in which Ge3–F8 forms and Ge3–Ge7 breaks. In its place this is the structure relaxed with Ge3–Ge7 held apart, from which DFT falls to the bonded side when it's let go.", "force_left_on_that_bond_eV_per_ang": 0.06, "free_energy_at_25_C_kJ_per_mol": {"ωB97M-V": 107.0, "PBE0-D3(BJ)": 118.6, "r²SCAN-D4": 110.2, "LC-ωPBE-D3(BJ)": 134.8, "ωB97M-V in C-PCM": 113.4}, "energy_without_thermal_terms_by_ωB97M-V_kJ_per_mol": 36.0, "centre": "Ge3", "centre's_charge": 1.36, "centre's_neighbours": [{"atoms": "Ge3–Ge7", "group": "GeH₃, which leaves", "length_ang": 4.798, "bond_order": 0, "charge": -0.46}, {"atoms": "Ge3–O2", "group": "O(Ge)", "length_ang": 1.779, "bond_order": 0.79, "charge": -0.91, "hydrogen_bonds_accepted": 1, "angle_from_the_leaving_atom": 74}, {"atoms": "Ge3–Ge4", "group": "GeH₃", "length_ang": 2.443, "bond_order": 0.9, "charge": 0.3, "angle_from_the_leaving_atom": 92}, {"atoms": "Ge3–O5", "group": "O(Ge)", "length_ang": 1.783, "bond_order": 0.78, "charge": -0.91, "hydrogen_bonds_accepted": 1, "angle_from_the_leaving_atom": 60}, {"atoms": "Ge3–F8", "group": "F", "length_ang": 1.806, "bond_order": 0.58, "charge": -0.58, "hydrogen_bonds_accepted": 1, "angle_from_the_leaving_atom": 156}]}, {"point": "intermediate 1", "what": "an intermediate with the bond broken and a new group on the centre", "molecules": "Ge₄H₉O₂F + GeH₃⁻ + 3 H₂O", "free_energy_at_25_C_kJ_per_mol": {"ωB97M-V": 98.8, "PBE0-D3(BJ)": 108.8, "r²SCAN-D4": 101.3, "LC-ωPBE-D3(BJ)": 124.1, "ωB97M-V in C-PCM": 97.4}, "energy_without_thermal_terms_by_ωB97M-V_kJ_per_mol": 26.3, "centre": "Ge3", "centre's_charge": 1.36, "centre's_neighbours": [{"atoms": "Ge3–Ge7", "group": "GeH₃, which leaves", "length_ang": 4.256, "bond_order": 0, "charge": -0.4}, {"atoms": "Ge3–O2", "group": "O(Ge)", "length_ang": 1.777, "bond_order": 0.8, "charge": -0.91, "hydrogen_bonds_accepted": 1, "angle_from_the_leaving_atom": 91}, {"atoms": "Ge3–Ge4", "group": "GeH₃", "length_ang": 2.441, "bond_order": 0.9, "charge": 0.3, "angle_from_the_leaving_atom": 71}, {"atoms": "Ge3–O5", "group": "O(Ge)", "length_ang": 1.784, "bond_order": 0.77, "charge": -0.91, "hydrogen_bonds_accepted": 1, "angle_from_the_leaving_atom": 67}, {"atoms": "Ge3–F8", "group": "F", "length_ang": 1.804, "bond_order": 0.58, "charge": -0.6, "hydrogen_bonds_accepted": 0, "angle_from_the_leaving_atom": 164}]}, {"point": "held point 2", "what": "No lower saddle was found for this part, in which Ge3–O10 forms. In its place this is the structure relaxed with Ge3–O10 held apart, from which DFT falls to the bonded side when it's let go.", "force_left_on_that_bond_eV_per_ang": 0.03, "free_energy_at_25_C_kJ_per_mol": {"ωB97M-V": 105.6, "PBE0-D3(BJ)": 118.2, "r²SCAN-D4": 108.8, "LC-ωPBE-D3(BJ)": 131.4, "ωB97M-V in C-PCM": 100.1}, "energy_without_thermal_terms_by_ωB97M-V_kJ_per_mol": 41.0, "note": "By ωB97M-V, with the thermal terms, it lies under a neighbouring minimum, and so is no barrier from that side.", "centre": "Ge3", "centre's_charge": 1.36, "centre's_neighbours": [{"atoms": "Ge3–Ge7", "group": "GeH₃, which leaves", "length_ang": 5.024, "bond_order": 0, "charge": -0.43}, {"atoms": "Ge3–O2", "group": "O(Ge)", "length_ang": 1.788, "bond_order": 0.75, "charge": -0.91, "hydrogen_bonds_accepted": 1, "angle_from_the_leaving_atom": 52}, {"atoms": "Ge3–Ge4", "group": "GeH₃", "length_ang": 2.437, "bond_order": 0.91, "charge": 0.31, "angle_from_the_leaving_atom": 72}, {"atoms": "Ge3–O5", "group": "O(Ge)", "length_ang": 1.769, "bond_order": 0.83, "charge": -0.93, "hydrogen_bonds_accepted": 0, "angle_from_the_leaving_atom": 110}, {"atoms": "Ge3–F8", "group": "F", "length_ang": 1.81, "bond_order": 0.57, "charge": -0.6, "hydrogen_bonds_accepted": 0, "angle_from_the_leaving_atom": 142}, {"atoms": "Ge3–O10", "group": "OH₂", "length_ang": 3.459, "bond_order": 0, "charge": -0.85, "hydrogen_bonds_accepted": 0, "angle_from_the_leaving_atom": 44}]}, {"point": "intermediate 2", "what": "an intermediate with the bond broken and a new group on the centre", "molecules": "Ge₄H₁₁O₃F + GeH₃⁻ + 2 H₂O", "free_energy_at_25_C_kJ_per_mol": {"ωB97M-V": 108.1, "PBE0-D3(BJ)": 121.9, "r²SCAN-D4": 105.2, "LC-ωPBE-D3(BJ)": 135.8, "ωB97M-V in C-PCM": 93.2}, "energy_without_thermal_terms_by_ωB97M-V_kJ_per_mol": 33.9, "centre": "Ge3", "centre's_charge": 1.34, "centre's_neighbours": [{"atoms": "Ge3–Ge7", "group": "GeH₃, which leaves", "length_ang": 4.485, "bond_order": 0, "charge": -0.41}, {"atoms": "Ge3–O2", "group": "O(Ge)", "length_ang": 1.8, "bond_order": 0.73, "charge": -0.9, "hydrogen_bonds_accepted": 1, "angle_from_the_leaving_atom": 55}, {"atoms": "Ge3–Ge4", "group": "GeH₃", "length_ang": 2.431, "bond_order": 0.9, "charge": 0.29, "angle_from_the_leaving_atom": 80}, {"atoms": "Ge3–O5", "group": "O(Ge)", "length_ang": 1.795, "bond_order": 0.76, "charge": -0.91, "hydrogen_bonds_accepted": 1, "angle_from_the_leaving_atom": 123}, {"atoms": "Ge3–F8", "group": "F", "length_ang": 1.873, "bond_order": 0.47, "charge": -0.64, "hydrogen_bonds_accepted": 0, "angle_from_the_leaving_atom": 136}, {"atoms": "Ge3–O10", "group": "OH₂", "length_ang": 2.266, "bond_order": 0.26, "charge": -0.73, "hydrogen_bonds_accepted": 0, "angle_from_the_leaving_atom": 46}]}, {"point": "saddle 1", "what": "Between the two ends of its descents, H27 moves from O10 to Ge7.", "unstable_mode_per_cm": "1339i", "that_mode_mostly_changes": ["O10–H27", "Ge7–H27"], "free_energy_at_25_C_kJ_per_mol": {"ωB97M-V": 117.9, "PBE0-D3(BJ)": 126.0, "r²SCAN-D4": 100.9, "LC-ωPBE-D3(BJ)": 136.5, "ωB97M-V in C-PCM": 98.9}, "energy_without_thermal_terms_by_ωB97M-V_kJ_per_mol": 56.1, "centre": "Ge3", "centre's_charge": 1.34, "centre's_neighbours": [{"atoms": "Ge3–Ge7", "group": "GeH₃, which leaves", "length_ang": 4.312, "bond_order": 0, "charge": -0.13}, {"atoms": "Ge3–O2", "group": "O(Ge)", "length_ang": 1.813, "bond_order": 0.71, "charge": -0.91, "hydrogen_bonds_accepted": 1, "angle_from_the_leaving_atom": 63}, {"atoms": "Ge3–Ge4", "group": "GeH₃", "length_ang": 2.431, "bond_order": 0.9, "charge": 0.26, "angle_from_the_leaving_atom": 84}, {"atoms": "Ge3–O5", "group": "O(Ge)", "length_ang": 1.811, "bond_order": 0.73, "charge": -0.91, "hydrogen_bonds_accepted": 1, "angle_from_the_leaving_atom": 125}, {"atoms": "Ge3–F8", "group": "F", "length_ang": 1.943, "bond_order": 0.4, "charge": -0.65, "hydrogen_bonds_accepted": 0, "angle_from_the_leaving_atom": 141}, {"atoms": "Ge3–O10", "group": "OH₂", "length_ang": 2.006, "bond_order": 0.45, "charge": -0.78, "hydrogen_bonds_accepted": 0, "angle_from_the_leaving_atom": 41}], "other_changing_bonds": [{"atoms": "Ge7–H27", "length_ang": 1.849, "bond_order": 0.55}, {"atoms": "O10–H27", "length_ang": 1.251, "bond_order": 0.38}], "other_imaginary_modes_counted_as_real_per_cm": ["36i"]}, {"point": "the products' complex", "molecules": "Ge₄H₁₀O₃F⁻ + GeH₄ + 2 H₂O", "free_energy_at_25_C_kJ_per_mol": {"ωB97M-V": 24.3, "PBE0-D3(BJ)": 47.2, "r²SCAN-D4": 24.1, "LC-ωPBE-D3(BJ)": 35.9, "ωB97M-V in C-PCM": 12.5}, "energy_without_thermal_terms_by_ωB97M-V_kJ_per_mol": -45.9, "centre": "Ge3", "centre's_charge": 1.35, "centre's_neighbours": [{"atoms": "Ge3–Ge7", "group": "GeH₄, which leaves", "length_ang": 5.022, "bond_order": 0, "charge": 0.38}, {"atoms": "Ge3–O2", "group": "O(Ge)", "length_ang": 1.822, "bond_order": 0.69, "charge": -0.92, "hydrogen_bonds_accepted": 1}, {"atoms": "Ge3–Ge4", "group": "GeH₃", "length_ang": 2.432, "bond_order": 0.89, "charge": 0.23}, {"atoms": "Ge3–O5", "group": "O(Ge)", "length_ang": 1.894, "bond_order": 0.57, "charge": -0.94, "hydrogen_bonds_accepted": 1}, {"atoms": "Ge3–F8", "group": "F", "length_ang": 1.998, "bond_order": 0.36, "charge": -0.69, "hydrogen_bonds_accepted": 0}, {"atoms": "Ge3–O10", "group": "OH", "length_ang": 1.828, "bond_order": 0.71, "charge": -0.88, "hydrogen_bonds_accepted": 0}]}], "barrier": {"at_25_C_kJ_per_mol": {"ωB97M-V": 117.9, "PBE0-D3(BJ)": 126.0, "r²SCAN-D4": 110.2, "LC-ωPBE-D3(BJ)": 136.5, "ωB97M-V in C-PCM": 113.4}, "range_over_the_methods_kJ_per_mol": 26.3, "that_range_as_percent_of_ωB97M-V's_barrier": 22, "by_ωB97M-V_it_runs": "from the separate reactants to saddle 1", "its_parts_by_ωB97M-V_kJ_per_mol": {"energy_in_a_vacuum": -45.6, "the_continuum": 101.7, "zero_point_energy": -2.2, "thermal_enthalpy": -5.0, "minus_T_times_entropy": 69.0}, "the_same_rise_by_the_structures'_B3LYP-D4_kJ_per_mol": 137.3}, "rates": [{"celsius": 25, "barrier_by_ωB97M-V_kJ_per_mol": 117.9, "log10_of_the_rate_per_second_with_1_mol_per_L_of_etchant": {"ωB97M-V": -7.9, "PBE0-D3(BJ)": -9.3, "r²SCAN-D4": -6.5, "LC-ωPBE-D3(BJ)": -11.1, "ωB97M-V in C-PCM": -7.1}, "log10_of_the_dilute_rate_constant_from_the_separate_reactants_by_ωB97M-V_L_per_mol_s": -7.9}, {"celsius": 80, "barrier_by_ωB97M-V_kJ_per_mol": 129.7, "log10_of_the_rate_per_second_with_1_mol_per_L_of_etchant": {"ωB97M-V": -6.3, "PBE0-D3(BJ)": -7.5, "r²SCAN-D4": -5.1, "LC-ωPBE-D3(BJ)": -9.1, "ωB97M-V in C-PCM": -5.6}}], "net_reaction": {"about": "That bond's reaction with the neutral reagent, between separate molecules in the continuum with no explicit water, each at 1 mol/L but for water, which is pure. Against eight measured equilibria, ωB97M-V's net reactions are 28 kJ/mol (109%) too favourable for the four in which HF replaces a borate's OH, and 6 (47%) off on average for the rest. Against the NBS tables (Wagman et al., J. Phys. Chem. Ref. Data 11, Suppl. 2, 1982), ωB97M-V in SMD hydrates a lone HF 14 kJ/mol (43%) too weakly, and a water 4 kJ/mol (16%) too strongly, which by itself makes the side with HF too high.", "smiles": "F + [GeH3][O][Ge]([GeH3])([GeH3])[O][GeH3] >> [F][Ge]([GeH3])([O][GeH3])[O][GeH3] + [GeH4]", "free_energy_at_25_C_kJ_per_mol": {"ωB97M-V": -58.3, "PBE0-D3(BJ)": -42.8, "r²SCAN-D4": -57.6, "LC-ωPBE-D3(BJ)": -52.1, "ωB97M-V in C-PCM": -55.4}, "energy_without_thermal_terms_by_ωB97M-V_kJ_per_mol": -49.3}, "other_saddles_or_held_points": {"about": "These are the structures' own B3LYP-D4 energies, with no thermal terms, above the reactants' complex. None is on the paths above.", "list": [{"between": ["the reactants' complex", "an adduct"], "is_a_saddle": true, "energy_kJ_per_mol": 80.5, "changing_bonds_ang": ["Ge–O 2.13"]}, {"between": ["the reactants' complex", "an adduct"], "is_a_saddle": true, "energy_kJ_per_mol": 93.0, "changing_bonds_ang": ["Ge–O 2.53", "F–H 1.04", "O–H 1.18", "O–H 1.26", "O–H 1.35"]}, {"between": ["the products' complex", "intermediate 1"], "is_a_saddle": true, "energy_kJ_per_mol": 131.5, "changing_bonds_ang": ["Ge–O 2.05", "Ge–H 1.86", "O–H 1.24"]}]}, "starts_in_the_search": 8693, "series": ["Ge–GeH₃, with GeH₃ or OGeH₃ on the centre, in which what changes is the number of OGeH₃ groups on the centre", "Ge(OGeH₃)₂(GeH₃)–GeH₃ with each etchant"], "structures_ang": {"the separate cluster": ["Ge 1.355 -1.612 1.815", "O 1.202 -0.003 0.991", "Ge 0.255 0.313 -0.527", "Ge 1.249 -0.912 -2.399", "Ge -0.002 2.745 -0.608", "O -1.348 -0.492 -0.255", "Ge -2.552 -0.132 1.053", "H 0.048 -1.889 2.579", "H 2.550 -1.450 2.767", "H 1.610 -2.682 0.737", "H 0.749 -0.321 -3.731", "H 2.783 -0.789 -2.339", "H 0.853 -2.399 -2.327", "H 1.380 3.412 -0.741", "H -0.868 3.133 -1.821", "H -0.684 3.235 0.684", "H -3.147 -1.495 1.439", "H -1.819 0.532 2.231", "H -3.613 0.807 0.452"], "the reactants' complex": ["Ge 1.959 -2.155 0.712", "O 0.793 -0.774 0.476", "Ge -0.704 -0.726 -0.573", "Ge -2.657 -0.967 0.878", "O -0.696 0.992 -1.151", "Ge 0.391 1.716 -2.421", "Ge -0.477 -2.260 -2.479", "F 0.500 2.747 2.494", "O 0.084 0.215 3.058", "O -1.412 2.951 0.712", "O 2.164 1.706 0.737", "H 1.252 -3.220 1.567", "H 3.152 -1.519 1.437", "H 2.326 -2.693 -0.680", "H -3.867 -1.378 0.017", "H -2.970 0.350 1.606", "H -2.372 -2.078 1.906", "H -0.338 1.562 -3.768", "H 1.723 0.949 -2.412", "H 0.549 3.186 -2.014", "H 0.792 -1.947 -3.293", "H -0.419 -3.711 -1.968", "H -1.718 -2.086 -3.374", "H 0.222 1.187 2.903", "H 0.311 -0.184 2.193", "H -1.186 2.248 0.065", "H -0.695 2.895 1.399", "H 1.721 0.848 0.570", "H 1.571 2.146 1.401"], "held point 1": ["Ge 2.074 0.383 -1.849", "O 0.832 -0.834 -1.266", "Ge -0.925 -0.616 -1.090", "Ge -2.055 0.869 -2.667", "O -1.213 -0.383 0.654", "Ge -2.583 0.530 1.462", "Ge 1.088 3.098 1.184", "F -1.471 -2.324 -1.309", "O -0.305 -4.110 0.623", "O 1.945 -2.455 0.698", "O 0.926 -0.508 2.392", "H 1.302 1.557 -2.466", "H 2.883 0.783 -0.609", "H 2.910 -0.388 -2.880", "H -3.555 0.564 -2.573", "H -1.727 2.300 -2.229", "H -1.484 0.542 -4.051", "H -1.943 1.128 2.718", "H -3.071 1.592 0.466", "H -3.664 -0.514 1.781", "H 1.107 4.119 2.432", "H 2.405 3.744 0.521", "H 1.957 1.994 1.986", "H -0.817 -3.602 -0.031", "H 0.524 -3.584 0.715", "H 1.728 -1.820 1.420", "H 1.623 -1.968 -0.094", "H 1.354 0.364 2.287", "H 0.157 -0.464 1.776"], "intermediate 1": ["Ge -1.330 0.092 3.087", "O -0.011 0.610 1.926", "Ge 1.255 -0.363 1.146", "Ge 3.077 0.932 0.167", "O 0.388 -1.581 0.173", "Ge 1.093 -2.861 -0.932", "Ge 0.076 1.063 -2.687", "F 1.882 -1.367 2.507", "O -0.752 2.696 0.243", "O -2.172 -1.046 -0.724", "O -3.262 1.379 0.195", "H -2.150 -1.013 2.408", "H -2.126 1.380 3.316", "H -0.630 -0.405 4.362", "H 3.397 0.324 -1.200", "H 4.260 0.800 1.137", "H 2.586 2.379 0.064", "H 1.124 -4.159 -0.110", "H 2.499 -2.395 -1.336", "H 0.118 -2.932 -2.110", "H 0.225 1.597 -4.194", "H -1.191 0.130 -3.045", "H 1.130 -0.126 -2.884", "H -0.438 2.328 -0.620", "H -0.447 2.027 0.897", "H -1.292 -1.218 -0.314", "H -1.939 -0.708 -1.609", "H -2.916 0.499 -0.077", "H -2.455 1.939 0.215"], "held point 2": ["Ge -2.346 1.590 -0.318", "O -0.908 0.819 0.514", "Ge -0.870 -0.719 1.424", "Ge -1.728 -2.718 0.325", "O 0.741 -0.820 2.146", "Ge 1.559 0.321 3.311", "Ge -0.489 -0.065 -3.542", "F -1.928 -0.320 2.838", "O 3.185 0.027 -0.281", "O 1.230 -1.819 -1.094", "O 1.451 2.100 0.117", "H -3.254 0.450 -0.799", "H -1.732 2.403 -1.461", "H -3.034 2.473 0.735", "H -1.893 -2.381 -1.159", "H -3.078 -3.032 0.988", "H -0.716 -3.844 0.561", "H 1.407 -0.309 4.705", "H 3.021 0.369 2.851", "H 0.864 1.688 3.220", "H -0.298 1.498 -3.850", "H -2.090 0.008 -3.617", "H -0.330 -0.497 -5.083", "H 1.647 2.563 0.945", "H 3.747 0.264 -1.033", "H 2.605 0.817 -0.136", "H 1.931 -1.190 -0.814", "H 0.717 -1.319 -1.776", "H 0.588 1.644 0.283"], "intermediate 2": ["Ge 0.991 2.450 -0.855", "O 0.405 0.954 0.007", "Ge -1.054 0.014 -0.471", "Ge -1.329 -0.968 -2.677", "O -1.934 -0.508 1.004", "Ge -3.325 0.395 1.764", "Ge 3.179 -1.168 -1.362", "F -2.115 1.536 -0.731", "O -0.095 -1.689 2.720", "O 0.182 -1.839 -0.053", "O 1.615 0.468 2.381", "H 2.498 2.476 -0.574", "H 0.266 3.659 -0.240", "H 0.667 2.282 -2.347", "H -2.110 0.007 -3.573", "H -2.101 -2.285 -2.510", "H 0.073 -1.234 -3.243", "H -3.659 -0.478 2.985", "H -4.487 0.446 0.762", "H -2.844 1.794 2.178", "H 4.299 -1.964 -2.189", "H 2.974 -0.039 -2.480", "H 4.237 -0.309 -0.518", "H 1.180 0.673 1.513", "H -0.880 -1.279 2.294", "H 0.273 -1.959 0.921", "H 1.115 -1.728 -0.409", "H 0.548 -0.943 2.762", "H 1.430 1.236 2.941"], "saddle 1": ["Ge 0.382 2.746 -0.608", "O 0.431 0.991 -0.134", "Ge -0.878 -0.214 -0.488", "Ge -1.262 -1.059 -2.734", "O -1.819 -0.613 1.007", "Ge -3.266 0.312 1.607", "Ge 3.192 -1.420 -1.251", "F -2.111 1.241 -0.859", "O 0.032 -1.360 2.933", "O 0.364 -1.717 -0.016", "O 1.866 0.580 2.123", "H 1.825 3.208 -0.337", "H -0.614 3.495 0.290", "H 0.028 2.854 -2.099", "H -0.952 0.074 -3.730", "H -2.742 -1.460 -2.873", "H -0.365 -2.273 -3.033", "H -3.618 -0.437 2.906", "H -4.407 0.206 0.584", "H -2.868 1.766 1.901", "H 3.409 -1.849 -2.755", "H 3.751 0.054 -1.317", "H 4.431 -2.144 -0.594", "H 1.364 0.747 1.282", "H -0.727 -1.083 2.371", "H 0.497 -1.796 0.949", "H 1.512 -1.622 -0.507", "H 0.698 -0.650 2.787", "H 1.848 1.425 2.596"], "the products' complex": ["Ge 1.901 0.876 -2.170", "O 0.824 0.257 -0.848", "Ge 0.408 -1.495 -0.575", "Ge 1.583 -2.764 1.135", "O -1.113 -1.076 0.473", "Ge -2.764 -0.704 -0.146", "Ge -1.153 3.245 -0.022", "F 1.914 -1.978 -1.796", "O 1.703 1.069 1.679", "O -0.661 -2.194 -1.883", "O -0.632 0.013 2.857", "H 1.436 0.322 -3.526", "H 1.687 2.401 -2.103", "H 3.366 0.528 -1.863", "H 0.894 -2.670 2.511", "H 1.635 -4.247 0.713", "H 3.028 -2.246 1.261", "H -2.676 0.199 -1.389", "H -3.485 -2.026 -0.477", "H -3.480 0.023 1.010", "H -1.343 2.691 -1.443", "H -1.530 2.174 1.011", "H -2.065 4.474 0.167", "H -1.240 0.765 2.911", "H 1.435 0.853 0.758", "H 0.310 3.670 0.177", "H -0.086 -2.497 -2.603", "H -0.837 -0.411 1.974", "H 0.940 0.748 2.207"]}, "run_times": ["search by a learned potential (OrbMol-v2) plus a model of solvation (29 atoms): 922 s on 32 vCPUs (AMD EPYC).", "convergence of saddles, with the descents to their ends, by B3LYP-D4 in C-PCM water, in PySCF, 10 runs (29 atoms): 212 to 1,733 s each on 16 vCPUs (AMD EPYC, Intel Xeon).", "relaxation of the lowest candidates by B3LYP-D4 in C-PCM water, in PySCF, 5 runs (29 atoms): 155 to 1,770 s each on 16 vCPUs (AMD EPYC, Intel Xeon).", "vibrations by B3LYP-D4 in C-PCM water, in PySCF, 7 runs (29 atoms): 1,172 to 2,620 s each on 32 vCPUs (AMD EPYC, Intel Xeon).", "def2-TZVPD single points in PySCF, in four functionals in SMD water, and in ωB97M-V also in C-PCM and a vacuum, 8 runs (29 atoms): 910 to 1,433 s each on 8 vCPUs (AMD EPYC, Intel Xeon).", "search by a learned potential (OrbMol-v2) plus a model of solvation, 3 runs (10 to 19 atoms): 170 to 279 s each on 16 vCPUs (AMD EPYC, Intel Xeon).", "relaxation of the lowest candidates by B3LYP-D4 in C-PCM water, in PySCF, 2 runs (16 to 19 atoms): 349 to 475 s each on 8 vCPUs (AMD EPYC, Intel Xeon).", "vibrations by B3LYP-D4 in C-PCM water, in PySCF, 2 runs (16 to 19 atoms): 371 to 982 s each on 16 vCPUs (AMD EPYC).", "relaxation of the lowest candidates by B3LYP-D4 in C-PCM water, in PySCF, 3 runs (2 to 10 atoms): 12 to 149 s each on 4 vCPUs (AMD EPYC, Intel Xeon).", "vibrations by B3LYP-D4 in C-PCM water, in PySCF, 3 runs (2 to 10 atoms): 7 to 75 s each on 4 vCPUs (AMD EPYC, Intel Xeon).", "search by a learned potential (OrbMol-v2) plus a model of solvation, 2 runs (2 to 5 atoms): 11 to 15 s each on 4 vCPUs (AMD EPYC).", "def2-TZVPD single points in PySCF, in four functionals in SMD water, and in ωB97M-V also in C-PCM and a vacuum, 5 runs (2 to 19 atoms): 11 to 444 s each on 4 vCPUs (AMD EPYC, Intel Xeon)."]}